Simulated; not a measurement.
{"formula": "PdCu4Zn", "space_group": "C2/m", "property": "plasma frequency and Fermi velocity", "method": {"name": "r²SCAN", "program": "The DFT code and BoltzTraP2 26.3.1", "known_error": "In our tests on 28 metals, its plasma frequencies missed the measured ones by 13% in the median and were mostly too high, most of all in the magnets Fe and FeSn, at 1.7 and 2.6 times the measured."}, "notes": ["BoltzTraP2 interpolated the bands from 2018 irreducible k-points. The sums over the Fermi surface are at 300 K, without spin–orbit coupling. The plasma frequency is Drude's, unscreened. All electrons are taken to have one mean free path λ, which isn't calculated. Correlations that make electrons heavier are left out."], "values": {"plasma_frequency_eV": 6.95, "rms_fermi_velocity_1e5_m_per_s": 9.48, "resistivity_times_mean_free_path_1e-16_ohm_m2": 9.98, "lowest_plasma_frequency_eV": 5.81, "highest_plasma_frequency_eV": 8.08, "resistivity_times_mean_free_path_along_best_axis_1e-16_ohm_m2": 7.68, "resistivity_times_mean_free_path_along_worst_axis_1e-16_ohm_m2": 13.6}, "structure": {"cell": {"a": 8.203, "b": 3.704, "c": 5.155, "beta": 108.72}, "sites": [["Pd", "2a", 0, 0, 0], ["Cu", "4i", 0.3278, 0, 0.6617], ["Cu", "4i", 0.3333, 0, 0.1703], ["Zn", "2c", 0, 0, 0.5]], "relaxed_in": "r²SCAN", "starting_structure": "a calculated one from the Alexandria database"}, "ground_state": {"method": "r²SCAN", "program": "dft", "energy_above_hull_meV_per_atom": 58, "magnetic_order": "none"}, "notes_on_the_results": {"notes": ["The plasma frequency is 8.08 eV at 6° from a, 6.78 along b and 5.81 at 6° from the normal to the ab plane, with a root mean square of 6.95. On their own k-mesh, these sums have 0.25 states per eV and atom at the Fermi level.", "The resistivity times λ is 7.68 × 10⁻¹⁶ Ω m² at 6° from a, 10.3 along b and 13.6 at 6° from the normal to the ab plane, with a harmonic mean of 9.98."]}, "run_times": {"this_property": ["r²SCAN single point with band energies, 3 runs (6 atoms, 576 k-points): from 24 s to 25 s (both of those: bands at 320 k-points) on 4 vCPUs (AMD EPYC), summing to 74 s.", "r²SCAN single point with band energies, 3 runs (6 atoms, 576 k-points): from 11 s (bands at 826 k-points) to 14 s (bands at 1,009 k-points) on 16 vCPUs (AMD EPYC), summing to 36 s.", "BoltzTraP2, band interpolation and Boltzmann transport, 3 runs (6 atoms, 4 bands): from 11 s (262 irreducible k-points) to 31 s (2,018 irreducible k-points) on 4 vCPUs (AMD EPYC), summing to 54 s.", "Together these used 18 vCPU-minutes."]}}